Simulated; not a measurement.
{"formula": "C3H12NNaO8P2", "space_group": "P-1", "property": "Seebeck coefficient against doping and temperature", "of": {"carriers": "electrons"}, "method": {"name": "Boltzmann equation at a constant relaxation time, on r²SCAN's bands with spin–orbit coupling and without rVV10", "program": "The DFT code and BoltzTraP2 26.3.1", "known_error": "In our only tests with gaps over 1 eV in r²SCAN, on three oxides and TiCoSb, whose gaps reach 2.2 eV, it fell short of all 14 measured coefficients, typically by a third. Our checks add no k-points between the lines that a note describes, so a value can occasionally be off by several times what they show, above all where many bands cross near an edge, as in a supercell."}, "notes": ["Each mass is that of one parabolic band with as many electrons and the same conductivity or Seebeck coefficient.", "The values without an axis are for grains of all orientations side by side. In so low a symmetry the axes are the conductivity's principal ones, which are found anew at each doping and temperature.", "While one sign of carrier conducts, the coefficient depends on how the relaxation time changes with energy, and not on its length. The second set of values has scattering in proportion to the density of states, which in doped crystals missed measurements by more, nearly always falling short, and sometimes had the wrong sign.", "The highest power factor is sought among the dopings of 10¹⁷ to 10²¹ per cm³ that give the coefficient the carriers' own sign, and leave the Fermi level within 0.5 eV of the gap.", "Doping only moves the Fermi level in the static crystal's bands, which is crude at 10²¹ per cm³. Phonon drag and polarons are left out, and whether the crystal can be so doped or so heated isn't calculated.", "The remaining notes are on the crystal's structure and ground state.", "The gap in r²SCAN+rVV10 is typically 20 to 30% too narrow, by our tests."], "values": {"net_doping_per_cm3": [1e+18, 1e+19, 1e+20, 1e+21], "seebeck_coefficient_microvolt_per_K": {"300 K": [-545, -348, -160, -26], "600 K": [-621, -423, -227, -52], "900 K": [-658, -460, -263, -75]}, "seebeck_coefficient_with_scattering_by_density_of_states_microvolt_per_K": {"300 K": [-508, -311, -128, -17], "600 K": [-585, -388, -194, -34], "900 K": [-626, -428, -232, -51]}, "seebeck_coefficient_by_axis_microvolt_per_K": {"best conducting": {"300 K": [-543, -346, -159, -33], "600 K": [-622, -424, -230, -58], "900 K": [-662, -464, -267, -76]}, "second": {"300 K": [-544, -346, -159, -10], "600 K": [-614, -416, -219, -26], "900 K": [-643, -445, -246, -46]}, "third": {"300 K": [-558, -360, -168, -41], "600 K": [-632, -434, -238, -77], "900 K": [-681, -483, -287, -113]}}, "conductivity_over_relaxation_time_1e18_per_ohm_m_s": {"300 K": [0.021, 0.21, 2.1, 16], "600 K": [0.02, 0.2, 1.9, 15], "900 K": [0.018, 0.18, 1.8, 14]}, "conductivity_over_relaxation_time_by_axis_1e18_per_ohm_m_s": {"best conducting": {"300 K": [0.029, 0.29, 2.8, 24], "600 K": [0.027, 0.27, 2.6, 22], "900 K": [0.025, 0.25, 2.4, 20]}, "second": {"300 K": [0.025, 0.25, 2.5, 16], "600 K": [0.023, 0.23, 2.2, 14], "900 K": [0.02, 0.2, 1.9, 12]}, "third": {"300 K": [0.0092, 0.093, 0.97, 8.4], "600 K": [0.0095, 0.095, 0.95, 8.4], "900 K": [0.0093, 0.093, 0.92, 8.6]}}, "fermi_level_above_the_conduction_band_bottom_eV": {"300 K": [-0.1, -0.04, 0.04, 0.24], "600 K": [-0.25, -0.13, 0.0, 0.23], "900 K": [-0.43, -0.25, -0.06, 0.22]}, "conductivity_mass_in_electron_masses": {"300 K": [1.3, 1.3, 1.4, 1.7], "600 K": [1.4, 1.4, 1.4, 1.9], "900 K": [1.6, 1.6, 1.6, 2.1]}, "seebeck_mass_in_electron_masses": {"300 K": [1.5, 1.5, 1.5, 0.88], "600 K": [1.3, 1.3, 1.3, 0.87], "900 K": [1.2, 1.2, 1.2, 0.86]}, "highest_power_factor_over_relaxation_time_1e10_W_per_m_K2_s": {"300 K": 5.4, "600 K": 11, "900 K": 15}, "doping_at_that_power_factor_per_cm3": {"300 K": 1e+20, "600 K": 2e+20, "900 K": 3e+20}, "seebeck_coefficient_at_that_power_factor_microvolt_per_K": {"300 K": -146, "600 K": -168, "900 K": -179}, "gap_of_these_bands_eV": 5.61}, "structure": {"cell": {"a": 5.827, "b": 9.062, "c": 9.229, "alpha": 85.86, "beta": 77.03, "gamma": 87.71}, "sites": [["Na", "2i", 0.2012, 0.3996, 0.3808], ["C", "2i", 0.1155, 0.0143, 0.8091], ["C", "2i", 0.1696, 0.9446, 0.6597], ["C", "2i", 0.3363, 0.8088, 0.6459], ["P", "2i", 0.2363, 0.6614, 0.7929], ["P", "2i", 0.3518, 0.744, 0.457], ["O", "2i", 0.0177, 0.3701, 0.1955], ["O", "2i", 0.1587, 0.6387, 0.4594], ["O", "2i", 0.261, 0.7279, 0.942], ["O", "2i", 0.3567, 0.8772, 0.3472], ["O", "2i", 0.3603, 0.2997, 0.9727], ["O", "2i", 0.3962, 0.3389, 0.5783], ["O", "2i", 0.4133, 0.5331, 0.7595], ["O", "2i", 0.4305, 0.1597, 0.3411], ["N", "2i", 0.0133, 0.1656, 0.7876], ["H", "2i", -0.0154, 0.9519, 0.8908], ["H", "2i", 0.0045, 0.9144, 0.6333], ["H", "2i", 0.0432, 0.785, 0.113], ["H", "2i", 0.1352, 0.2316, 0.7167], ["H", "2i", 0.1321, 0.8414, 0.2604], ["H", "2i", 0.2483, 0.0284, 0.5735], ["H", "2i", 0.2291, 0.3285, 0.0559], ["H", "2i", 0.2725, 0.0255, 0.8525], ["H", "2i", 0.3809, 0.3856, 0.9002], ["H", "2i", 0.4251, 0.7161, 0.9705], ["H", "2i", 0.3958, 0.4235, 0.6462], ["H", "2i", 0.4124, 0.0509, 0.3424]], "relaxed_in": "r²SCAN+rVV10", "starting_structure": "a measured one from the Crystallography Open Database"}, "ground_state": {"method": "r²SCAN+rVV10", "program": "dft", "energy_above_hull_meV_per_atom": 109, "magnetic_order": "none"}, "notes_on_the_results": {"notes": ["The bands have a gap of 5.61 eV, against a gap of 5.61 eV without spin–orbit coupling. Without spin–orbit coupling the ground state has a narrower gap, of 5.49 eV, but these bands' own was kept.", "Within 0.3 eV of their bottom, the conduction bands have minima at Γ (one valley).", "The sums count the calculated bands' states within 1.2 eV of the band edges, with BoltzTraP2's limit on the Fermi function's argument (fd._FD_XMAX) set to 60. For the second set, our script finds the mean squared velocity at each energy in bins of 0.005 meV, on up to eight randomly shifted k-meshes.", "BoltzTraP2 interpolated the bands from 610 k-points that symmetry leaves distinct, and misses further points near the edges by about 1 meV. The crystal's lattice planes lie up to 9.0 Å apart, so each k-point near a band edge was put on a line of 16 across the zone, at right angles to those planes. As a check, the sums were repeated with lines of half as many, and with a Fourier series that is smoother from one line to the next, each time with other random shifts. That changes the given tables of Seebeck coefficients and conductivities by 5% or less, with a coefficient's size taken as at least 86 μV/K and at most 500."]}, "run_times": {"this_property": ["r²SCAN single point, 2 runs (54 atoms): 8 s (24 k-points) and 18 s (84 k-points) on 16 vCPUs (AMD EPYC).", "r²SCAN single point with band energies, 2 runs (54 atoms, 24 k-points): 17 s (bands at 29 k-points) and 20 s (bands at 85 k-points) on 16 vCPUs (AMD EPYC).", "r²SCAN+SOC single point with band energies, 2 runs (54 atoms, 24 k-points): 77 s (bands at 43 k-points) and 2.8 min (bands at 106 k-points) on 16 vCPUs (Intel Xeon).", "r²SCAN+SOC single point with band energies, 3 runs (54 atoms, 24 k-points, bands at 169 k-points): 5.9 to 7.7 min each on 16 vCPUs (Intel Xeon), summing to 20 min.", "BoltzTraP2, band interpolation and Boltzmann transport, 3 runs (54 atoms, 10 bands): from 13 s to 17 s (both of those: 610 irreducible k-points) on 4 vCPUs (AMD EPYC), summing to 43 s.", "BoltzTraP2, band interpolation and search for valleys (54 atoms, 10 bands, 109 irreducible k-points): 2 s on 4 vCPUs (Intel Xeon).", "Together these used 6.7 vCPU-hours."]}}